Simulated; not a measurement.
{"formula": "Li2Sm2Ge3", "space_group": "Cmcm", "property": "orbital make-up of the electronic states", "method": {"name": "r²SCAN, with Löwdin's projections of the states", "program": "our DFT code", "known_error": "In our tests on 61 crystals, our DFT code and VASP agreed within 0.05 eV on a centre and 1 point on a share nine times in ten, but another choice of orbitals often changes a share by 10 to 60% of itself, and typically moves a centre by 0.1 eV, or by 0.3 for an early metal's d and 0.7 for a metal's p."}, "notes": ["Our DFT code projects the states on free atoms' orbitals, made orthogonal by Löwdin's method, and our own script averages over energy, so counts and shares are approximate.", "A shell's centre is the mean energy of the middle 80% of its filled states, over all its element's atoms, and its marks are the means around their 10% and 90% points. Its count includes its share of the bonds, so a formally empty shell has one too.", "Energies are from the Fermi level, and states are counted down to −17 eV. A shell may have gaps between its marks, so its centre is a mean and needn't be a level. Weight in a distant band can pull a mark far out, and the centre too.", "Densities of states are of both spins, and are converged to about 5%, except beside narrow peaks and in dips. Those at the Fermi level are averaged over about 0.1 eV, so beside a steep edge they take in its tail.", "The rest of the states lies in shells that aren't named, such as most elements' outer s, or in no orbital, as between the atoms. Most metals' empty p shells aren't projected on, so their neighbours' counts and shares take in part of that weight.", "The d shell of Sm is wide enough to take in part of the neighbours' states, so its weight in the filled states and at the Fermi level can be too high.", "The remaining notes are on the crystal's structure and ground state.", "Sm is calculated as trivalent, with its 4f electrons held in the core, so their moment and levels are left out. Its PAW file is pslibrary's, regenerated with an added f projector that was set by agreement with VASP."], "structure": {"cell": {"a": 4.384, "b": 18.517, "c": 6.863}, "sites": [["Li", "8f", 0, 0.1914, 0.0613], ["Sm", "4c", 0, 0.3426, 0.25], ["Sm", "4c", 0, 0.5528, 0.25], ["Ge", "4c", 0, 0.7204, 0.25], ["Ge", "8f", 0, 0.062, 0.567]], "relaxed_in": "r²SCAN", "starting_structure": "a measured one from the Crystallography Open Database"}, "values": {"filled_shells": {"Sm 5d": {"electrons_per_atom": 2.2, "centre_eV": -2.32, "lower_mark_eV": -7.3, "upper_mark_eV": -0.7}, "Ge 4s": {"electrons_per_atom": 1.4, "centre_eV": -8.58, "lower_mark_eV": -11.1, "upper_mark_eV": -5.4}, "Ge 4p": {"electrons_per_atom": 3.1, "centre_eV": -2.46, "lower_mark_eV": -5.4, "upper_mark_eV": -1.0}}, "states_at_the_fermi_level_per_eV_per_atom": 0.18, "mean_states_per_eV_per_atom_in_ranges_from_the_fermi_level": {"−1.5 to 0 eV": 0.41, "−0.3 to 0 eV": 0.13, "0 to 0.3 eV": 0.21, "0 to 1.5 eV": 0.31}, "shares_at_the_fermi_level_percent": {"Sm 5d": 53, "Ge 4p": 38, "Ge 4s": 2, "the rest": 7}, "states_at_the_fermi_level_per_eV_per_atom_of_its_element": {"Sm 5d": 0.33, "Ge 4s": 0.009, "Ge 4p": 0.16}}, "ground_state": {"method": "r²SCAN", "program": "our DFT code", "energy_above_hull_meV_per_atom": 0, "magnetic_order_without_4f_moments": "none"}, "notes_on_the_results": {"notes": ["Within 1.5 eV of the Fermi level the density of states, per eV and atom and averaged over about 0.1 eV, is highest (0.96) at −1.35 eV. It stays above half of that from −1.93 to −1.07 eV, which reaches beyond those 1.5 eV. Within 1.5 eV of the Fermi level it is lowest (0.13) at −0.20 eV."]}, "run_times": {"this_property": ["Our DFT code, r²SCAN single point with density of states (14 atoms, 320 k-points, 2,560-point k-mesh for the density of states): 58 s on 16 vCPUs (AMD EPYC)."]}}